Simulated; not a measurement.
{"formula": "Ba2GeO4", "space_group": "P2_1/c", "property": "point defect", "of": {"defect": "interstitial Ba"}, "method": {"name": "r²SCAN supercell at one k-point, searched from several starting structures in PBEsol, corrected for its size, and set against HSE06's band edges", "program": "VASP 6.6.1, with our DFT code for the band edges and the permittivity, and pydefect 0.10.1 for the correction"}, "notes": ["Charges from +2 to 0 were calculated, in a supercell of 56 atoms whose images lie 9.7 Å apart. There, at one mean-value k-point, away from Γ, VASP relaxed five defect structures with PBEsol, and then, with r²SCAN, the best at each charge that the defect held. A relaxation stops, often at its first step in the second functional, once it is predicted to gain under 4 meV more in the first or 8 meV in the second, and that gain is counted. One that runs out of steps may have up to 50 meV left. The size correction (after Kumagai and Oba) uses a static permittivity of 13 to 21 by axis.", "Only its likeliest places were calculated, so a lower one may have been missed. Only the nearest neighbours are listed, so longer bonds may be left out.", "The remaining notes are on the crystal's structure and ground state.", "The gap in r²SCAN is typically 20 to 30% too narrow, by our tests."], "caution": "Some of these results are doubtful; see the notes after them.", "structure": {"cell": {"a": 6.01, "b": 7.61, "c": 11.832, "beta": 118.13}, "sites": [["Ba", "4e", 0.0355, -0.0012, 0.3028], ["Ba", "4e", 0.3192, 0.658, 0.5793], ["Ge", "4e", 0.336, 0.2209, 0.5805], ["O", "4e", 0.1459, 0.1805, 0.1399], ["O", "4e", 0.231, 0.1826, 0.9269], ["O", "4e", 0.299, 0.5074, 0.073], ["O", "4e", 0.3457, 0.7222, 0.3249]], "relaxed_in": "r²SCAN", "starting_structure": "a calculated one from the Alexandria database"}, "values": {"stable_charges": null, "transition_levels": null}, "ground_state": {"method": "r²SCAN", "program": "our DFT code", "energy_above_hull_meV_per_atom": 0, "magnetic_order": "none"}, "notes_on_the_results": {"notes": ["The band edges are HSE06's, by our DFT code, 5.8 eV apart. Aligned by the mean electrostatic potential, HSE06's valence-band top lies 0.78 eV below r²SCAN's, and its conduction-band bottom 0.21 eV above r²SCAN's, whose gap is 4.83 eV with the supercell's settings. Unless it is said below, a deep level stays put while those edges move, so its depth changes by that edge's shift.", "The defect's levels aren't settled, since at a charge of +2 the whole cell rearranged. Started from the same rearrangement, the perfect supercell gains nothing that matters in PBEsol, so the rearrangement is the defect's own, and reaches too far for this cell.", "The study goes on without counting those runs of the defect, so none of the numbers below is settled. That leaves no calculated state at a charge of +2, though one there may be stable. It may lie far lower, so any formation energy below may be far too high, and any charge beyond those that were calculated is a guess. As the Fermi level rises through the gap, the defect's charge goes from +1 to 0. (+1/0) lies 3.79 eV above the valence-band top and 2.03 eV below the conduction-band bottom.", "At a charge of +1, with one unpaired electron and 80% of the atoms' spin on one Ge and two O, it has 6 O at 2.46 to 2.89 Å and 1 Ge at 2.88 Å, and one Ba atom has moved 1.2 Å away from it. At a charge of 0, it has 5 O at 2.44 to 2.85 Å and 1 Ge at 2.91 Å, and one O atom has moved 1.2 Å off its site.", "Formation energy, not settled: 5.67 eV with the Fermi level in mid-gap (2.75 eV at the valence-band top and 6.54 eV at the conduction-band bottom), under the conditions of growth that favour the defect most, with a chemical potential, counted from the element at 0 K, of −1.77 eV for Ba, in equilibrium with solid Ba₃GeO₅ from the Materials Project and solid BaGe₂ from the Materials Project. Under the conditions that favour it least, it costs 3.65 eV more.", "At a charge of 0 the defect can capture a hole from the valence-band top, which frees 3.79 eV. Its luminescence isn't settled, since its levels aren't, so these numbers are only for information. The atoms then move, by 3.8 amu^½ Å in mass-weighted distance, and give 1.25 eV to phonons, so the emission peaks at 2.54 eV. Of that relaxation, 0.35 eV is the correction for the cell's size, mostly for the ions' polarisation beyond it. The motion and its forces are only those within the cell. By the forces that set off that motion, the phonons' mean energy is 51 meV, and so the Huang–Rhys factor is 25. That makes the band 0.59 eV wide at half its height in the cold, and 0.68 eV at 300 K. The two states' parabolas cross 1.3 eV up, which is the classical barrier to capture without light. Any error in HSE06's gap passes into these energies.", "At a charge of +2 and 0 at least one starting structure didn't settle, or rearranged the whole cell, and is left out. No run was made at a negative charge, since the search stops where PBEsol shows no level of the defect's own for more electrons, so such a state isn't ruled out.", "These further numbers aren't settled. A state at a charge of +2 isn't counted, since the whole cell rearranged. If it is counted, then by r²SCAN's own states, at +2, +1 and 0, (+2/0) lies 1.41 eV below the conduction-band bottom. The formation energy in mid-gap is then 3.53 eV, under the conditions of growth that favour the defect most."], "on_the_method": {"known_error": "This sort of defect wasn't checked systematically, but donors' levels deeper than 0.1 eV were 0.4 eV from measured ones on average, and anion vacancies' 0.6 eV; formation energies were 0.5 eV off for Schottky and Frenkel pairs, nearly all in halides, and a like calculation of neutral oxygen vacancies was 0.8 eV off."}}, "run_times": {"this_property": ["Our DFT code, r²SCAN single point (28 atoms, 24 k-points): 15 s on 4 vCPUs (AMD EPYC).", "Our DFT code, HSE06 single point with band energies (28 atoms, 12 k-points, bands at 1 k-point): 2.2 min on 16 vCPUs (AMD EPYC).", "Our DFT code, r²SCAN single point with band energies (28 atoms, 40 k-points, bands at 4 k-points): 11 s on 16 vCPUs (AMD EPYC).", "Our DFT code, r²SCAN DFPT Γ-point phonons, permittivity and Born charges with their ground state (28 atoms, 24 k-points, further k-points of its own for the field's response): 2.0 min on 16 vCPUs (AMD EPYC).", "pydefect, finite-size charge corrections, 7 runs: 2 s each on 4 vCPUs (Intel Xeon), summing to 14 s.", "Its runs, timed or not, include those on the perfect crystal, and any on an element, but not those behind its hull of competing phases."]}}